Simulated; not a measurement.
{"formula": "Bi2ZnO5", "space_group": "Pbca", "property": "Bader charges", "method": {"name": "r²SCAN, with Bader's analysis of the density", "program": "our DFT code", "known_error": "In our tests on over 100 crystals, our DFT code's and VASP's mean charges of an element differed by 0.01 e in the median, and by about 0.3 e at most, in perchlorates, where our DFT code's match a calculation with all the electrons."}, "notes": ["Sites are numbered by element in the order of the structure's list, and are given only where an element's atoms differ by 0.05 e or more.", "A Bader charge is not an oxidation state: in a salt it's usually smaller, and in an alloy it also counts how the atoms share the space.", "Our own script averages the atoms' charges, and gives any maximum of the density on a bond between two like atoms of a non-metal or metalloid to those atoms.", "The values leave out spin–orbit coupling.", "The remaining notes are on the crystal's structure and ground state.", "The gap of an oxide of Zn, Cd, In or tetravalent Sn in r²SCAN is often half the real one."], "caution": "The crystal's structure or ground state is in some doubt; see the notes after the results.", "structure": {"cell": {"a": 5.524, "b": 16.031, "c": 10.073}, "sites": [["Bi", "8c", 0.1117, 0.0631, 0.1172], ["Bi", "8c", 0.1135, 0.2503, 0.8639], ["Zn", "8c", 0.0532, 0.1007, 0.6411], ["O", "8c", 0.0267, 0.6767, 0.3091], ["O", "8c", 0.0901, 0.5098, 0.2249], ["O", "8c", 0.1772, 0.6366, 0.9938], ["O", "8c", 0.186, 0.6733, 0.7251], ["O", "8c", 0.184, 0.5524, 0.5163]], "relaxed_in": "r²SCAN", "starting_structure": "a calculated one from the Alexandria database"}, "values": {"mean_charges_e": {"Bi": 2.27, "Zn": 1.37, "O": -1.18}, "charges_of_unlike_sites_e": {"Bi1": 2.59, "Bi2": 1.94, "O1": -1.2, "O2": -1.13, "O3": -1.19, "O4": -1.23, "O5": -1.15}, "mean_basin_volumes_Å3": {"Bi": 16.3, "Zn": 10.1, "O": 13.8}}, "ground_state": {"method": "r²SCAN", "program": "our DFT code", "energy_above_hull_meV_per_atom": 33, "magnetic_order": "none"}, "notes_on_the_results": {"notes": ["The remaining notes are on the crystal's structure and ground state.", "The ground state's band edges weren't searched for again with spin–orbit coupling, so its gap with that may be too wide."]}, "run_times": {"this_property": ["Our DFT code, r²SCAN single point with Bader charges (64 atoms, 48 k-points): 55 s on 16 vCPUs (AMD EPYC)."]}}